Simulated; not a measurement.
{"formula": "FeNiGe", "space_group": "P6_3/mmc", "property": "magnetocrystalline anisotropy and orbital moments", "method": {"name": "r²SCAN with spin–orbit coupling, in the projected form, by second variation, summed by tetrahedra, without the spins' canting", "program": "dft", "known_error": "On 20 ferromagnetic metals in our tests, given their measured structures and orders, it had the measured easy direction for 16 and the anisotropy constant within a factor of two for 10, but another order can reverse its sign. r²SCAN has no unique form for spins that can tilt. On 60 random magnets with small cells, in the DFT code but with smearing, older PAW data and coarser k-meshes, the spin–orbit part in its multicollinear form, which we trust less, differed from the projected form's by a median of 21%, and had the other sign for 6."}, "notes": ["The anisotropy is for 0 K, and includes the dipolar energy. We haven't tested the orbital moments against measurements.", "The remaining notes are on the crystal's structure and ground state.", "r²SCAN puts the magnetic metals Cr, Fe and Co too low in energy beside many of their compounds, so one that has been made can seem unstable, most of all where that element is among its competing phases.", "r²SCAN can give a metal moments that are too large, or that the real one lacks, and can choose the wrong order."], "caution": "The crystal's structure or ground state is in some doubt; see the notes after the results.", "structure": {"cell": {"a": 4.069, "c": 5.074}, "sites": [["Fe", "2a", 0, 0, 0], ["Ni", "2c", "1/3", "2/3", 0.25], ["Ge", "2d", "1/3", "2/3", 0.75]], "relaxed_in": "r²SCAN", "starting_structure": "a calculated one from the Open Quantum Materials Database"}, "values": {"anisotropy_constant_MJ_per_m3": 0.27, "anisotropy_energy_meV_per_magnetic_atom": 0.06, "easy_axis": "c", "hard_axis": "[120]", "direction_is_clear_of_the_k_point_error": true, "orbital_moments_μB": {"spins along c": {"Fe": 0.052, "Ni": 0.007}, "spins along a": {"Fe": 0.046, "Ni": 0.003}}}, "ground_state": {"method": "r²SCAN", "program": "dft", "energy_above_hull_meV_per_atom": 52, "magnetic_order": "antiferromagnetic"}, "notes_on_the_results": {"notes": ["In the calculated order, spins are parallel out to 2.54 Å, and opposed in 2/3 of the Fe–Fe pairs at 4.07 Å and in 2/3 at 4.80 Å. The real crystal's pattern can be another.", "Spin–orbit coupling is added to the collinear state by second variation. In r²SCAN the spin moments within atomic spheres are Fe ±2.79, Ni ±0.08 μB.", "The easiest direction is c. Spins along a cost 0.060 meV per magnetic atom more, and along [120], the hardest, 0.132. The barrier between the first two is K = 0.266 MJ/m³, to within about 0.005 from the k-points and how they are summed. The order has less symmetry than the crystal, and this is for the domain whose spins are reversed by the shortest step along [110] and kept by that along a.", "In meV per magnetic atom, the energy along a less that along c is made of −0.042 from spin–orbit coupling in second variation with smearing, +0.000 from removing the smearing and +0.102 from the dipolar fields between the atoms (without a sample's shape). Half the change in each element's spin–orbit energy is Fe −0.098, Ni +0.024, Ge +0.036. That splits what two elements cause together equally between them, and would add up to the first part if second order were exact.", "Orbital moments are means over a site's atoms, projected on orthogonalised (Löwdin) atomic orbitals, in second variation, and positive where parallel to the atom's spin.", "The dipolar part is summed over the spin density of the run without spin–orbit coupling. It leaves out each atom's field on itself, taking an atom to be all the points that lie nearest to it. With touching spheres as the atoms, it would be +0.100 meV per magnetic atom, in place of +0.102.", "In its projected form, r²SCAN sees the spin density only along the direction that is being tested, so a tilt of the spins away from that direction has no exchange field. Symmetry lets the spins cant when they lie along some of these directions. The projected form leaves out the energy of that canting, which can exceed the whole anisotropy, and reverse its sign.", "The finest k-mesh has 1,440 points. The directions' energies are summed on it by tetrahedra, which have no smearing but converge more slowly with the k-mesh. The density, the spin and orbital moments and the elements' shares have a Gaussian smearing of 0.1 eV. The PAW data and the cutoff, of 561 eV, are the defaults of the DFT code.", "The remaining notes are on the crystal's structure and ground state.", "In its magnetic order, a distortion strains the crystal by up to 2.1% and shifts atoms by up to 0.03 Å, which is averaged out in the structure that is given."]}, "run_times": {"this_property": ["r²SCAN single point (24 atoms, 180 k-points, spin-polarised): 78 s on 8 vCPUs (Intel Xeon).", "NumPy and SciPy, dipolar sum over the spin density: 14 s on 8 vCPUs (Intel Xeon).", "r²SCAN single point with force-theorem magnetic anisotropy, continued from the converged state (24 atoms, 180 k-points, 1,440-point k-mesh for the non-self-consistent bands, spin-polarised): 29 min on 8 vCPUs (Intel Xeon).", "Together these used 4.0 vCPU-hours."]}}